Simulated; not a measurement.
{"formula": "MgTe2", "space_group": "Pnnm", "property": "relaxed structure and formation energy", "method": {"name": "r²SCAN+rVV10", "program": "dft"}, "notes": ["A learned potential took the relaxation's first steps, and DFT finished it. No distortion of lower symmetry was looked for, except any that an order of spins or orbitals brings, so the crystal may be unstable against one.", "The values with spin–orbit coupling rest on a further run, with no atom moved. All the others leave it out.", "The hull is built from a list of measured and predicted phases of these elements, in the same method. Most of those were relaxed by a learned potential and then loosely by DFT, which in a few left the potential's cell as it was.", "The formation energy is relative to hcp Mg and trigonal Te.", "Without spin–orbit coupling, a narrow gap in r²SCAN+rVV10 of a compound of Sb, Te, Hg or Tl can be too wide as well as too narrow."], "structure": {"cell": {"a": 5.784, "b": 7.071, "c": 4.404}, "sites": [["Mg", "2a", 0, 0, 0], ["Te", "4g", 0.1909, 0.3826, 0]], "relaxed_in": "r²SCAN+rVV10", "before_relaxation": {"source": "a calculated one from the Alexandria database", "space_group": "Pnnm", "cell": {"a": 5.817, "b": 7.132, "c": 4.48}, "sites": [["Mg", "2a", 0, 0, 0], ["Te", "4g", 0.1931, 0.3837, 0]]}}, "values": {"formation_energy_eV_per_atom": -0.67, "energy_above_hull_meV_per_atom": 45, "cohesive_energy_eV_per_atom": 2.94, "band_gap_eV": 0.99, "gap_is_direct": false, "least_direct_gap_eV": 1.01, "density_g_per_cm3": 5.15, "volume_Å3_per_atom": 30.02, "magnetic_order": "none", "formation_energy_with_spin_orbit_eV_per_atom": -0.663, "band_gap_with_spin_orbit_eV": 0.99, "least_direct_gap_with_spin_orbit_eV": 1.0, "dimensions_of_bonding": 3, "is_polar": false, "nearest_neighbours_Å": {"Te–Te": 2.76, "Mg–Te": 2.92}, "neighbours": {"Mg": "6 Te (2 at 2.92 and 4 at 2.96 Å) [MgTe₆ octahedron, angles 84 to 96°]", "Te": "1 Te at 2.76 Å and 3 Mg (1 at 2.92 and 2 at 2.96 Å)"}, "lowest_mixture_of_other_formulas": [{"formula": "MgTe", "space_group": "P6_3mc", "share_of_atoms": 0.667, "formation_energy_eV_per_atom": -1.029, "structure_is_from": "the Materials Project"}, {"formula": "Te", "share_of_atoms": 0.333}], "energy_above_that_mixture_meV_per_atom": 16}, "measured": ["Measured on MgTe2 (Pa-3): volume 28.89 Å³/atom (diffraction)."], "notes_on_the_results": {"notes": ["Through its 6 Te, Mg shares edges with 2 Mg, and corners with 8 Mg (Mg–Te–Mg 119°).", "The crystal lies 45 meV per atom above another structure of this formula, a measured one (COD 4031808) in space group Pa-3. That structure has a formation energy of −0.716 eV per atom and 29.2 Å³ per atom, and is listed with 12 atoms in its primitive cell. On its own mesh of k-points, that structure's gap is 1.3 eV in r²SCAN+rVV10.", "No moments survive from a start with parallel spins.", "The band gap is indirect, from the zone-boundary point k = (0, 0.5, 0) to a point near k = (0, 0.39, 0). At their nearest, the two edges' k-points lie 0.10 Å⁻¹ apart. The least direct gap lies at a point near k = (0, 0.39, 0). Here k is in the reciprocal axes of the conventional cell."], "on_the_method": {"known_error": "On compounds with a large volume per atom in our tests, it missed measured formation enthalpies by 0.06 eV per atom and volumes by 1.7% on average. Its competing phases and elements may have used any of our builds. Put on one zero, their energies agreed within 0.13 meV per atom in nine of ten, but about one magnetic run in fifty ended in another state."}}, "run_times": {"relaxation_and_ground_state": ["The learned potential PET-MAD, first guess at the structure, which DFT may not use (6 atoms): 13 s on 4 vCPUs (AMD EPYC).", "r²SCAN+rVV10 single point, 3 runs (6 atoms): from 6 s (48 k-points, spin-polarised) to 7 s (224 k-points) on 4 vCPUs (AMD EPYC), summing to 19 s.", "r²SCAN+rVV10 relaxation (6 atoms, 48 k-points, 6 steps): 8 s on 4 vCPUs (AMD EPYC).", "r²SCAN+rVV10 single point with band energies, 5 runs (6 atoms, 48 k-points): from 6 s (bands at 7 k-points) to 11 s (bands at 88 k-points) on 4 vCPUs (AMD EPYC), summing to 38 s.", "r²SCAN+rVV10+SOC single point with band energies (6 atoms, 36 k-points, bands at 14 k-points): 13 s on 4 vCPUs (AMD EPYC).", "Together these used 6.1 vCPU-minutes."]}}